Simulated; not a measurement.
{"formula": "LaBi3Ni4O12", "space_group": "P1", "property": "spontaneous polarisation and its reversal", "method": {"name": "r²SCAN+U (U = 2.4 eV on Ni), with a search for a non-polar structure from which the Berry phase could be followed, at 0 K", "program": "The DFT code, with our own scripts for that search", "known_error": "In our tests on eight crystals a second program repeated the reference's energy within about 4 meV per atom, but those references all had sound paths to their crystals, and lay less than 200 meV per atom above them."}, "notes": ["The reference was relaxed with its symmetry held, and is given with its own axes, origin and order of sites.", "Of six far references that were found, DFT was given only the two that a learned potential, PET-OMat, chose after relaxing each itself. No value here is the potential's.", "References were sought only in the crystal's primitive cell. An antipolar order that needs a larger cell wasn't tried, and could lie far lower, even below the crystal.", "The values leave out spin–orbit coupling.", "The remaining notes are on the crystal's structure and ground state.", "In our tests on oxides of divalent Mn or Ni, the gap in r²SCAN with a U was mostly too narrow, by up to 1.8 eV.", "r²SCAN+U can choose the wrong magnetic order, or give one to a crystal that really has none."], "caution": "Some of these results are doubtful; see the notes after them.", "structure": {"cell": {"a": 5.378, "b": 5.646, "c": 7.785, "alpha": 91.7, "beta": 90.21, "gamma": 90.4}, "sites": [["La", "1a", 0.0048, -0.0038, -0.0022], ["Bi", "1a", 0.0214, 0.1122, 0.4763], ["Bi", "1a", 0.4842, 0.6263, 0.4996], ["Bi", "1a", 0.5298, 0.4982, 0.959], ["Ni", "1a", 0.0098, 0.5466, 0.2459], ["Ni", "1a", 0.0154, 0.5573, 0.7394], ["Ni", "1a", 0.5161, 0.0576, 0.2469], ["Ni", "1a", 0.5224, 0.0596, 0.7411], ["O", "1a", 0.1556, 0.5835, 0.9937], ["O", "1a", 0.2071, 0.8526, 0.3026], ["O", "1a", 0.2324, 0.8354, 0.6728], ["O", "1a", 0.3235, 0.3702, 0.3286], ["O", "1a", 0.3511, 0.3811, 0.6958], ["O", "1a", 0.4337, 0.1342, 0], ["O", "1a", 0.6216, 0.9824, 0.4897], ["O", "1a", 0.6919, 0.7078, 0.1632], ["O", "1a", 0.7074, 0.756, 0.8021], ["O", "1a", 0.8093, 0.2847, 0.8188], ["O", "1a", 0.8511, 0.216, 0.224], ["O", "1a", 0.8623, 0.5294, 0.4949]], "relaxed_in": "r²SCAN+U (U = 2.4 eV on Ni)", "starting_structure": "a calculated one from the Materials Project"}, "values": {"spontaneous_polarisation_μC_per_cm2": null, "switching_barrier_upper_bound_meV_per_atom": null, "polar_well_depth_upper_bound_meV_per_atom": null, "ideal_switching_field_upper_bound_MV_per_cm": null, "reference_energy_above_the_crystal_meV_per_atom": 126, "reference_structure": {"space_group": "P-1", "cell": {"a": 5.511, "b": 5.967, "c": 8.153, "alpha": 82.08, "beta": 89.94, "gamma": 89.75}, "sites": [["La", "1a", 0, 0, 0], ["Bi", "1b", 0, 0, 0.5], ["Bi", "1e", 0.5, 0.5, 0], ["Bi", "1h", 0.5, 0.5, 0.5], ["Ni", "2i", 0.0267, 0.3958, 0.2049], ["Ni", "2i", 0.4809, 0.9192, 0.2195], ["O", "2i", 0.1522, 0.6817, 0.5858], ["O", "2i", 0.1666, 0.3684, 0.9436], ["O", "2i", 0.1747, 0.0727, 0.2611], ["O", "2i", 0.2977, 0.1666, 0.6031], ["O", "2i", 0.3383, 0.5772, 0.2262], ["O", "2i", 0.363, 0.8273, 0.9171]]}}, "ground_state": {"method": "r²SCAN+U", "program": "dft", "energy_above_hull_meV_per_atom": 36, "magnetic_order": "ferrimagnetic"}, "notes_on_the_results": {"notes": ["Those differ slightly, which adds to the error of any difference between the runs, and can by itself fail a check.", "No polarisation or barrier is given. The reference is a non-polar structure halfway to the reversed crystal, but the moments change on the way to it. Each atom is taken straight to a nearby place of its kind in the reversed copy, so routes on which a group turns far, and most on which layers slide, aren't tried.", "Another reference, in space group P-1, lies 230 meV per atom above the crystal. It gives no polarisation, since it came out with no gap, or one under 0.15 eV, which in a magnet may be a failing of the calculation.", "With no path to it, a reference this high says little of how firmly the crystal is polar, and no depth is given for the polar well.", "The search went on to far references, which take a large shear, or a shift of over 1.2 Å for some atom or 0.56 Å as a root mean square. Their paths' values are printed only for comparison, since a real crystal may well not switch by so long a route.", "A far one, in space group P-1, lies 145 meV per atom above the crystal. Its unrelaxed path's barrier is 234 meV per atom, and it carries 113 μC/cm².", "A far one, in space group P-1, lies 126 meV per atom above the crystal. It gives no polarisation, since a point on the way to it came out with no gap, or one under 0.15 eV, which in a magnet may be a failing of the calculation.", "The remaining notes are on the crystal's structure and ground state.", "Its opposed Ni moments are equal, as in an antiferromagnet, and it counts as ferrimagnetic only because no symmetry relates their sites."]}, "run_times": {"this_property": ["r²SCAN+U relaxation, with its SCF unconverged (20 atoms, 80 k-points, spin-polarised): 3.8 min on 16 vCPUs (AMD EPYC).", "r²SCAN+U relaxation, unconverged (20 atoms, 80 k-points, spin-polarised, 40 steps): 98 min on 16 vCPUs (AMD EPYC).", "r²SCAN+U relaxation (20 atoms, 90 k-points, spin-polarised, 8 steps): 6.7 min on 16 vCPUs (AMD EPYC).", "r²SCAN+U relaxation, 12 runs (20 atoms, spin-polarised): from 34 s (72 k-points, 2 steps) to 5.6 min (80 k-points, 22 steps) on 16 vCPUs (AMD EPYC), summing to 25 min.", "r²SCAN+U single point, 7 runs (20 atoms, spin-polarised): from 56 s (150 k-points) to 2.0 min (378 k-points) on 16 vCPUs (AMD EPYC), summing to 8.4 min.", "r²SCAN+U single point with band energies, 18 runs (20 atoms, spin-polarised): from 42 s (168 k-points, bands at 30 k-points) to 2.4 min (168 k-points, bands at 276 k-points) on 16 vCPUs (AMD EPYC), summing to 25 min.", "r²SCAN+U single point with Berry-phase polarisation, 42 runs (20 atoms, 100 k-points, spin-polarised): 23 to 80 s each on 16 vCPUs, summing to 31 min.", "r²SCAN+U single point with Berry-phase polarisation, stopped by an error, 6 runs (20 atoms, 100 k-points, spin-polarised): 2.1 to 4.4 min each on 16 vCPUs, summing to 20 min.", "r²SCAN+U single point with Berry-phase polarisation, 3 runs (20 atoms, 100 k-points, spin-polarised): 3.0 to 4.5 min each on 16 vCPUs (AMD EPYC), summing to 12 min.", "The learned potential PET-OMat, screening of polarisation-switching paths (20 atoms, 6 paths): 40 s on 4 vCPUs (AMD EPYC).", "Together these used 61 vCPU-hours."]}}